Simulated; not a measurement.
{"formula": "Ag2Zr(BO3)2", "space_group": "C2/m", "property": "Bader charges", "method": {"name": "r²SCAN, with Bader's analysis of the density", "program": "our DFT code", "known_error": "In our tests on over 100 crystals, our DFT code's and VASP's mean charges of an element differed by 0.01 e in the median, and by about 0.3 e at most, in perchlorates, where our DFT code's match a calculation with all the electrons."}, "notes": ["A Bader charge is not an oxidation state: in a salt it's usually smaller, and in an alloy it also counts how the atoms share the space.", "Our own script averages the atoms' charges, and gives any maximum of the density on a bond between two like atoms of a non-metal or metalloid to those atoms.", "The remaining notes are on the crystal's structure and ground state.", "r²SCAN puts Cu's and Ag's filled d levels too high, so such a compound's gap is typically 0.8 to 1.5 eV too narrow, and can close."], "structure": {"cell": {"a": 9.078, "b": 5.266, "c": 6.596, "beta": 124.36}, "sites": [["Ag", "4i", 0.1889, 0, 0.6348], ["Zr", "2a", 0, 0, 0], ["B", "4i", 0.4375, 0, 0.2256], ["O", "4i", 0.2744, 0, 0.1885], ["O", "8j", 0.0232, 0.2756, 0.2457]], "relaxed_in": "r²SCAN", "starting_structure": "a calculated one from the Alexandria database"}, "values": {"mean_charges_e": {"Ag": 0.71, "Zr": 2.77, "B": 2.42, "O": -1.5}, "mean_basin_volumes_Å3": {"Ag": 17.9, "Zr": 9.8, "B": 1.5, "O": 13.6}}, "ground_state": {"method": "r²SCAN", "program": "our DFT code", "energy_above_hull_meV_per_atom": 50, "magnetic_order": "none"}, "run_times": {"this_property": ["Our DFT code, r²SCAN single point with Bader charges (11 atoms, 294 k-points): 18 s on 4 vCPUs (AMD EPYC)."]}}